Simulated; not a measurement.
{"formula": "CrMnIr2", "space_group": "P4/mmm", "property": "plasma frequency and Fermi velocity", "method": {"name": "r²SCAN", "program": "The DFT code and BoltzTraP2 26.3.1", "known_error": "In our tests on 28 metals, its plasma frequencies missed the measured ones by 13% in the median and were mostly too high, most of all in the magnets Fe and FeSn, at 1.7 and 2.6 times the measured."}, "notes": ["BoltzTraP2 interpolated the bands from 336 irreducible k-points. The sums over the Fermi surface are at 300 K, without spin–orbit coupling. The plasma frequency is Drude's, unscreened. All electrons are taken to have one mean free path λ, which isn't calculated. Correlations that make electrons heavier are left out.", "These are the figures of the magnetic order that is given, and can change much with that order.", "The remaining notes are on the crystal's structure and ground state.", "r²SCAN can give a metal moments that are too large, or that the real one lacks, and can choose the wrong order."], "values": {"plasma_frequency_eV": 5.43, "rms_fermi_velocity_1e5_m_per_s": 4.48, "resistivity_times_mean_free_path_1e-16_ohm_m2": 8.44, "lowest_plasma_frequency_eV": 4.86, "highest_plasma_frequency_eV": 5.69, "resistivity_times_mean_free_path_along_best_axis_1e-16_ohm_m2": 7.92, "resistivity_times_mean_free_path_along_worst_axis_1e-16_ohm_m2": 9.69, "spin_polarisation_of_current_percent": 11}, "structure": {"cell": {"a": 3.84, "c": 3.678}, "sites": [["Cr", "1a", 0, 0, 0], ["Mn", "1c", 0.5, 0.5, 0], ["Ir", "2e", 0, 0.5, 0.5]], "relaxed_in": "r²SCAN", "starting_structure": "a calculated one from the Alexandria database"}, "ground_state": {"method": "r²SCAN", "program": "dft", "energy_above_hull_meV_per_atom": 0, "magnetic_order": "ferrimagnetic"}, "notes_on_the_results": {"notes": ["The plasma frequency is 5.69 eV in the ab plane and 4.86 along c, with a root mean square of 5.43.", "The resistivity times λ is 7.92 × 10⁻¹⁶ Ω m² in the ab plane and 9.69 along c, with a harmonic mean of 8.44.", "The mean plasma frequency is 4.04 eV for the majority spin and 3.63 eV for the minority spin, which add in squares. In these sums the two spins have 0.27 and 0.49 states per eV and atom, with root-mean-square velocities of 5.59 and 3.73 × 10⁵ m/s. With one relaxation time, the current's spin polarisation is 11%, in favour of the majority spin."]}, "run_times": {"this_property": ["r²SCAN single point with band energies (4 atoms, 3,744 k-points, bands at 135 k-points, spin-polarised): 25 s on 4 vCPUs (AMD EPYC).", "r²SCAN single point with band energies, 2 runs (4 atoms, 3,744 k-points, spin-polarised): 10 s (bands at 336 k-points) and 12 s (bands at 320 k-points) on 16 vCPUs (AMD EPYC).", "BoltzTraP2, band interpolation and Boltzmann transport, 2 runs (4 atoms, 12 bands): 14 s (336 irreducible k-points) and 15 s (135 irreducible k-points) on 4 vCPUs (Intel Xeon).", "Together these used 9.5 vCPU-minutes."]}}